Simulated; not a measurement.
{"formula": "Ca2Rh3CuSn4", "space_group": "P-4m2", "property": "plasma frequency and Fermi velocity", "method": {"name": "r²SCAN", "program": "The DFT code and BoltzTraP2 26.3.1", "known_error": "In our tests on 28 metals, its plasma frequencies missed the measured ones by 13% in the median and were mostly too high, most of all in the magnets Fe and FeSn, at 1.7 and 2.6 times the measured."}, "notes": ["BoltzTraP2 interpolated the bands from 1560 irreducible k-points. The sums over the Fermi surface are at 300 K, without spin–orbit coupling. The plasma frequency is Drude's, unscreened. All electrons are taken to have one mean free path λ, which isn't calculated. Correlations that make electrons heavier are left out."], "values": {"plasma_frequency_eV": 4.35, "rms_fermi_velocity_1e5_m_per_s": 5.27, "resistivity_times_mean_free_path_1e-16_ohm_m2": 14.3, "lowest_plasma_frequency_eV": 3.12, "highest_plasma_frequency_eV": 4.85, "resistivity_times_mean_free_path_along_best_axis_1e-16_ohm_m2": 11.5, "resistivity_times_mean_free_path_along_worst_axis_1e-16_ohm_m2": 28.7}, "structure": {"cell": {"a": 4.507, "c": 10.541}, "sites": [["Ca", "2g", 0, 0.5, 0.2429], ["Rh", "1a", 0, 0, 0], ["Rh", "2g", 0, 0.5, 0.631], ["Cu", "1b", 0.5, 0.5, 0], ["Sn", "1c", 0.5, 0.5, 0.5], ["Sn", "1d", 0, 0, 0.5], ["Sn", "2g", 0, 0.5, 0.8758]], "relaxed_in": "r²SCAN", "starting_structure": "a calculated one from the Alexandria database"}, "ground_state": {"method": "r²SCAN", "program": "dft", "energy_above_hull_meV_per_atom": 73, "magnetic_order": "none"}, "notes_on_the_results": {"notes": ["The plasma frequency is 4.85 eV in the ab plane and 3.12 along c, with a root mean square of 4.35. On their own k-mesh, these sums have 0.56 states per eV and atom at the Fermi level.", "The resistivity times λ is 11.5 × 10⁻¹⁶ Ω m² in the ab plane and 28.7 along c, with a harmonic mean of 14.3."]}, "run_times": {"this_property": ["r²SCAN single point with band energies (10 atoms, 216 k-points, bands at 50 k-points): 27 s on 4 vCPUs (AMD EPYC).", "r²SCAN single point with band energies, 9 runs (10 atoms, 216 k-points): from 13 s (bands at 105 k-points) to 41 s (bands at 780 k-points) on 16 vCPUs (AMD EPYC), summing to 5.1 min.", "BoltzTraP2, band interpolation and Boltzmann transport, 5 runs (10 atoms, 8 bands): from 5 s (50 irreducible k-points) to 20 s (1,560 irreducible k-points) on 4 vCPUs, summing to 44 s.", "Together these used 86 vCPU-minutes."]}}